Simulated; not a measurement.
{"formula": "La3CuSiSe7", "space_group": "P6_3", "property": "piezoelectric response", "method": {"name": "r²SCAN+rVV10, from the Berry phases and stresses of strained cells, the Born charges and the vibrations at Γ, at 0 K, with the response to a field in r²SCAN", "program": "dft", "known_error": "In our tests of r²SCAN on three crystals like wurtzite, d₃₃ was 2 to 20% from the measured one, and a soft crystal's coefficients, or those whose electrons' and atoms' parts largely cancel, can be much further off."}, "notes": ["The coefficients are the independent ones of one domain, in Voigt's notation, with x along a and y in the plane of a and b. e is for a held strain, and d for a free crystal.", "The remaining notes are on the crystal's structure and ground state.", "r²SCAN+rVV10 puts Cu's and Ag's filled d levels too high, so such a compound's gap is typically 0.6 to 1.1 eV too narrow, and can close."], "values": {"largest_longitudinal_e_C_per_m2": 0.48, "largest_longitudinal_d_pC_per_N": 10.5, "largest_shear_d_pC_per_N": 14.1, "size_of_hydrostatic_d_pC_per_N": 1.6, "largest_longitudinal_g_mV_m_per_N": 70.7, "largest_thickness_coupling_k2_percent": 1.8, "largest_shear_thickness_coupling_k2_percent": 3.7, "largest_clamped_film_e31f_C_per_m2": 0.61, "largest_harvesting_figure_GPa": 2.7, "e_C_per_m2": {"e14": -0.04, "e15": -0.2, "e31": -0.4, "e33": 0.48}, "d_pC_per_N": {"d14": -1.2, "d15": -6.6, "d31": -6.1, "d33": 10.5}, "elastic_constants_GPa": {"C11": 103, "C12": 35.0, "C13": 41.4, "C33": 94.2, "C44": 31.2}}, "structure": {"cell": {"a": 10.713, "c": 6.099}, "sites": [["La", "6c", 0.1281, 0.3565, 0], ["Cu", "2a", 0, 0, 0.4748], ["Si", "2b", "1/3", "2/3", 0.5874], ["Se", "2b", "1/3", "2/3", 0.2191], ["Se", "6c", 0.0899, 0.2516, 0.4855], ["Se", "6c", 0.1079, 0.5837, 0.7292]], "relaxed_in": "r²SCAN+rVV10", "starting_structure": "a calculated one from the Materials Project"}, "ground_state": {"method": "r²SCAN+rVV10", "program": "dft", "energy_above_hull_meV_per_atom": 0, "magnetic_order": "none"}, "notes_on_the_results": {"notes": ["The longitudinal e is largest in size along c, at +0.48 C/m². Of that, +0.17 comes from the electrons with the atoms held, and +0.31 from the atoms' shifts, to which the vibration at 126 cm⁻¹ (50% Se and 40% La, by kinetic energy) gives +0.29.", "A plate's most nearly longitudinal thickness vibration has a coupling k² of up to 1.8%, with the plate's normal along c. Along it, the static permittivity with the cell held is 15.6, and the stiffness against stretching is 94 GPa. A shear thickness vibration's k² is up to 3.7%, with the normal along any direction 32° from c. Its motion is along (x, y, z) = (0.83, −0.02, −0.56) if the normal lies between x and z, with an e of 0.39 C/m² in size and a stiffness at zero field of 28.9 GPa. The static permittivity along that normal is 15.3.", "In a film that its substrate holds in the plane, the transverse coefficient e₃₁,f, which is the charge on its faces for a stretch in the plane, is up to 0.61 C/m² in size, with the film's normal along c. With that normal, e₃₁,f is −0.61 C/m² for any stretch in the plane. Of the −0.61, −0.14 comes from the electrons with the atoms held, and −0.47 from the atoms' shifts, to which the vibration at 45 cm⁻¹ (65% La and 33% Se, by kinetic energy) gives −0.24. The harvesting figure e₃₁,f²/ε is up to 2.7 GPa, with the normal along c, where the film's relative permittivity is 15.9.", "In size, the largest longitudinal d is 10.5 pC/N, along c. The largest voltage coefficient g of a plate with electrodes on its faces, which is d over the free crystal's permittivity, both along its normal, is 70.7 mV m/N, along c. The largest shear coefficient of any cut is 14.1 pC/N in size, with the field along any direction 32° from c, and the shear in a plane that contains the field. The hydrostatic coefficient, which is the polarisation that an equal pressure on all sides gives, is 1.6 pC/N in size. For a field along the polar axis, in whichever sense gives the larger result, the least of the three principal strain coefficients is −6.1 pC/N."]}, "run_times": {"this_property": ["r²SCAN+rVV10 finite-difference Γ-point phonons with their ground state (24 atoms, 45 k-points): 12 min on 16 vCPUs (AMD EPYC).", "r²SCAN DFPT permittivity and Born charges with their ground state (24 atoms, 45 k-points, further k-points of its own for the field's response): 1.7 min on 16 vCPUs (AMD EPYC).", "r²SCAN+rVV10 single point with Berry-phase polarisation, 5 runs (24 atoms, 54 k-points): 2.2 to 4.3 min each on 16 vCPUs (AMD EPYC), summing to 16 min.", "Together these used 7.8 vCPU-hours."]}}